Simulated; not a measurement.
{"formula": "Ba2NpAmO6", "space_group": "Fm-3m", "property": "magnetic ground state among collinear orders", "method": {"name": "r²SCAN", "program": "dft", "known_error": "On compounds of Ce, Yb and the actinides in our tests, it told rightly whether a magnet has a net moment or is an antiferromagnet in 29 of 41, and gave moments to 30 of 43 that have no magnetic order."}, "notes": ["The moments are spins alone, and a site's is that within a sphere whose radius is about 0.4 of its atom's shortest bond.", "The values with spin–orbit coupling rest on a further run, with no atom moved and the spins started along c. All the others leave it out. A small change in an actinide's spin doesn't show that the coupling matters little.", "Nearly all the compounds of Am from which the hull is built are copies of like elements' compounds, so a missing competing phase is likelier than usual.", "A partly filled 5f shell has several states in r²SCAN, and a calculation can end in one that is up to 0.1 eV per atom above the lowest, with another gap and another ranking of the magnetic orders. In our tests against measurement, r²SCAN bound trivalent americium too weakly, by about 0.8 eV for each Am atom, and tetravalent by 0.4. So it can make americium divalent where it really isn't.", "The moments on neptunium and americium are the spins alone, without the orbital moment, which opposes the spin and is usually as large or larger. The real moments on neptunium and americium, and their order, may be quite different, or they may vanish.", "With spin–orbit coupling a gap in r²SCAN is usually too narrow, so it needn't be nearer the real one than the gap without."], "caution": "Some of these results are doubtful; see the notes after them.", "structure": {"cell": {"a": 8.832}, "sites": [["Ba", "8c", 0.25, 0.25, 0.25], ["Np", "4a", 0, 0, 0], ["Am", "4b", 0.5, 0.5, 0.5], ["O", "24e", 0.2417, 0, 0]], "relaxed_in": "r²SCAN", "starting_structure": "a guess, made by putting other elements into another crystal's structure, with its cell estimated from like compounds, by learned potentials and a fit to DFT's volumes"}, "values": {"magnetic_order": "antiferromagnetic", "kind_of_order_is_decided_in_this_method": false, "net_moment_μB_per_formula_unit": 0.0, "site_moments_μB": {"Np": [1.93, -1.93], "Am": [5.2, -5.2], "O": [0.04, -0.04]}, "with_spin_orbit": {"sizes_of_spin_moments_μB": {"Np": 1.74, "Am": 4.97}}, "without_it_on_the_same_k_points": {"sizes_of_spin_moments_μB": {"Np": 1.93, "Am": 5.2}}, "list_of_orders_from_another_structure_or_filling": [{"order": "the ground state's order (spins opposed in 1/3 of the Am–Np pairs at 4.41 Å)", "energy_meV_per_magnetic_atom": -32}, {"order": "parallel spins", "energy_meV_per_magnetic_atom": 0}, {"order": "spins opposed in half of the Am–Np pairs at 4.41 Å", "energy_meV_per_magnetic_atom": 52}, {"order": "spins opposed in 2/3 of the Am–Np pairs at 4.41 Å (1.8 μB on only half of the Np)", "energy_meV_per_magnetic_atom": 84}]}, "ground_state": {"method": "r²SCAN", "program": "dft", "energy_above_hull_meV_per_atom": 40}, "notes_on_the_results": {"notes": ["A like structure relaxes to a lower minimum, which may have another magnetic order, so the kind of order isn't decided.", "By their coarse meshes of k-points, the list's energies can be several meV off.", "Another structure of this formula, one built by analogy with a form of Ba₂SmUO₆, in space group Fm-3m, which starts out like the crystal and relaxes to a lower minimum, lies 17 meV per atom below the crystal.", "Spins are opposed in 1/3 of the Am–Np pairs at 4.42 Å and in 2/3 of the Am–Am pairs at 6.25 Å. The spins form alternating (100) layers, 4.4 Å apart. The pairs that O bridges at over 140° are Am–O–Np at 4.42 Å (180°), 1/3 opposed.", "This is the lowest state found from nine collinear starts. The list's distances and energies, per Np or Am atom, are from rougher runs with fewer k-points, on the structure to which parallel spins first relaxed. With the two compared states relaxed and with the full k-points, this state lies 5.8 meV per Np or Am atom below parallel spins. The list leaves out further states, from +100 up. In the list, the states at 0, +52 and +84 are metals.", "The starting structure's symmetry leaves electrons in a partly filled degenerate level, which this order's lower symmetry splits. Parallel spins weren't found with the same distortion, so the small difference between the two may hold more than a coupling of the spins.", "Spin–orbit coupling, which the search of orders leaves out, splits an f shell's levels by itself, so the real crystal may gain nothing by distorting.", "In its magnetic order, a distortion strains the crystal by up to 1.2%, which is averaged out in the structure that is given. Before that averaging, Am has 6 O (2 at 2.25 and 4 at 2.30 Å); Np has 6 O (2 at 2.12 and 4 at 2.14 Å).", "The list is from before parallel spins gained 41 meV per Np or Am atom, so its differences hold much of that gain, and aren't couplings of the spins.", "r²SCAN puts the filled 5f levels of neptunium and americium too high and the empty ones too low, so the real gap may be much wider than r²SCAN's, as it was by 1.5 to 2 eV in our tests of three dioxides."]}}